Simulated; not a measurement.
{"formula": "Sc2HfRh3", "space_group": "Cmmm", "property": "optical response and colour of a metal", "method": {"name": "r²SCAN", "program": "dft", "known_error": "In our tests on 21 metals, its reflectance near 633 nm missed the measured one by 4 percentage points in the median, but by 19 to 28 in copper, TiN and AuAl₂, and in an earlier test by 38 in VN."}, "notes": ["The spectrum is that of independent particles, without local fields or spin–orbit coupling. The free electrons' damping isn't calculated, but taken as 0.1 eV. The transitions between bands are smeared by 0.1 eV, and their lifetimes, which would smooth peaks and dips, are left out.", "A reflectance is a flat surface's at normal incidence, and the colour is that of its mirror reflection in daylight. They and ε are means over polarisations. The film is free-standing and has that mean ε, and the sunlight is AM1.5G. The sphere is far smaller than the wavelength, and a value for a range is a mean over photon energy. The dip is the lowest clear local minimum from 390 to 750 nm, and its place is only rough.", "The lowest plasmon is taken as the first energy at which ε₁ rises through zero with an ε₂ under 2, or under 5 if that zero is sharp. The strongest peak of energy loss can lie far higher. Over 8 eV ε₁ often grazes zero, so the plasmon can be many eV wide, and another zero could have counted. Its energy hasn't been tested against measurement."], "structure": {"cell": {"a": 4.571, "b": 13.715, "c": 3.225}, "sites": [["Sc", "4i", 0, 0.3316, 0], ["Hf", "2a", 0, 0, 0], ["Rh", "2c", 0.5, 0, 0.5], ["Rh", "4j", 0, 0.1629, 0.5]], "relaxed_in": "r²SCAN", "starting_structure": "a calculated one from the Alexandria database"}, "values": {"unscreened_plasma_energy_of_free_electrons_eV": 5.31, "least_unscreened_plasma_energy_over_polarisations_eV": 5.04, "polarisation_of_plasmon_and_onset": "none, as they are those of the mean ε", "lowest_plasmon_eV": 12.0, "interband_onset_eV": null, "reflectance_percent": {"450 nm": 31, "550 nm": 38, "633 nm": 50, "650 nm": 52}, "permittivity_at_633_nm": {"ε1": -3.1, "ε2": 11}, "dip_in_reflectance": {"wavelength_nm": 420, "reflectance_percent": 30}, "interband_ε2": {"0.5 eV": 53, "0.75 eV": 22, "1 eV": 15, "1.25 eV": 15, "1.5 eV": 14, "2 eV": 9.9, "3 eV": 7.1, "5 eV": 14}, "plasmonic_quality_−ε1/ε2_at_633_nm": 0.28, "colour_CIELAB": {"L*": 69, "a*": 8, "b*": 11, "C*": 13}, "sunlight_absorbed_by_an_opaque_piece_percent": 45, "daylight_through_a_10_nm_film_percent": 45, "width_of_hyperbolic_range_eV": 0.0, "absorption_of_a_small_sphere_in_water_um2_per_um3": {"400 to 700 nm": 19, "700 to 1350 nm": 8.0}, "mean_interband_ε2_from_800_to_2500_nm": 21}, "ground_state": {"method": "r²SCAN", "program": "dft", "energy_above_hull_meV_per_atom": 8, "magnetic_order": "none"}, "notes_on_the_results": {"notes": ["The free electrons' plasma energy is 5.31 eV (5.6 along a, 5.3 along b and 5.0 along c). The mean ε₁ first rises through zero at 2.21 eV, but with an ε₂ of 8.4 that is too damped to count as a plasmon. The lowest zero that is sharp, or has little loss, is the plasmon at 12.00 eV.", "Up to 8 eV, the mean ε₂ of the transitions between bands has a local peak of 23 at 4.4 eV. It is already over 1 at 0.3 eV, the lowest energy that is looked at, so no onset is given. A clear window, in which it stays under 1 just above the plasmon, is looked for only where the plasmon lies under 5 eV.", "Between 0.5 and 5 eV, a small sphere of it in water absorbs with its most prominent peak at 2.20 eV, where its cross-section for each volume is 24 μm² per μm³ and ε is −0.26 + 8.3i. By 5 eV that cross-section has risen further, to 38. The sphere's plasmon needs ε₁ near −3.5 and a small ε₂."]}, "run_times": {"this_property": ["r²SCAN single point with independent-particle optics (6 atoms, 560 k-points, 61 empty bands, k·p interpolation between the k-points): 55 min on 4 vCPUs (AMD EPYC)."]}}